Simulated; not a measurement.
{"formula": "GdPt", "space_group": "Pnma", "property": "Mössbauer parameters", "of": {"nucleus": "155Gd"}, "method": {"name": "r²SCAN", "program": "dft", "known_error": "In our tests its isomer shifts missed 17 measured ones by 0.02 mm/s on average, of a range of 0.7."}, "notes": ["The parameters are for atoms at rest. Velocities are for the γ ray of 86.5 keV. The coupling is eQVzz, for the ground level's tabulated quadrupole moment Q of +1270 mb (Stone, IAEA, INDC(NDS)-0833, 2021).", "The isomer shift is against a source in SmPd₃, from the density at the nucleus by a straight line that is fitted to the measured shifts of 17 sites. Thirteen of those sites are in closely related silicides, and none is in an oxide. In our tests on three metals, Vzz was 0.4 to 1.6 times the measured one.", "Spin–orbit coupling is left out, which can move the gradients at and beside Gd and Pt. In our tests it moved some heavy elements' by next to nothing, and Bi's in Bi₂Se₃ by over half.", "The gradients are those of the magnetic state, whose order, uneven filling of the orbitals or slight distortion can give a site a gradient or an asymmetry that the structure's symmetry forbids.", "Where the asymmetry is near 1, the signs and Vzz's axis say little.", "The remaining notes are on the crystal's structure and ground state.", "r²SCAN can choose the wrong magnetic order in a metal."], "structure": {"cell": {"a": 7.174, "b": 4.492, "c": 5.612}, "sites": [["Gd", "4c", 0.1824, 0.25, 0.1408], ["Pt", "4c", 0.0442, 0.25, 0.6548]], "relaxed_in": "r²SCAN", "starting_structure": "a measured one from the Crystallography Open Database"}, "values": {"sites": {"Gd": {"isomer_shift_mm_per_s": 0.15, "quadrupole_coupling_mm_per_s": 3.26, "Vzz_1e21_V_per_m2": 7.41, "asymmetry": 0.82, "Vzz_axis": "at 21° to its shortest bond (to Pt)"}}}, "ground_state": {"method": "r²SCAN", "program": "dft", "energy_above_hull_meV_per_atom": 0, "magnetic_order": "ferromagnetic"}, "notes_on_the_results": {"notes": ["No hyperfine field is given, since in our tests at Eu and Gd its contact part was 3 to 8 times the whole measured field."]}, "run_times": {"this_property": ["r²SCAN single point with electric field gradients, 2 runs (8 atoms, spin-polarised): 1.8 min (960 k-points) and 3.5 min (2,080 k-points) on 16 vCPUs (AMD EPYC)."]}}